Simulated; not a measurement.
{"formula": "TiTaCAs", "space_group": "P-6m2", "property": "Bader charges", "method": {"name": "r²SCAN, with Bader's analysis of the density", "program": "our DFT code", "known_error": "In our tests on over 100 crystals, our DFT code's and VASP's mean charges of an element differed by 0.01 e in the median, and by about 0.3 e at most, in perchlorates, where our DFT code's match a calculation with all the electrons."}, "notes": ["A Bader charge is not an oxidation state: in a salt it's usually smaller, and in an alloy it also counts how the atoms share the space.", "Our own script averages the atoms' charges, and gives any maximum of the density on a bond between two like atoms of a non-metal or metalloid to those atoms.", "Electrons between the atoms, as in an electride, count as an atom's unless the density has a maximum there.", "The values leave out spin–orbit coupling."], "structure": {"cell": {"a": 3.268, "c": 11.822}, "sites": [["Ti", "2g", 0, 0, 0.3487], ["Ta", "2h", "1/3", "2/3", 0.1565], ["C", "2i", "2/3", "1/3", 0.2551], ["As", "1a", 0, 0, 0], ["As", "1d", "1/3", "2/3", 0.5]], "relaxed_in": "r²SCAN", "starting_structure": "a calculated one from the Open Quantum Materials Database"}, "values": {"mean_charges_e": {"Ti": 1.59, "Ta": 1.62, "C": -2.0, "As": -1.21}, "mean_basin_volumes_Å3": {"Ti": 8.9, "Ta": 12.5, "C": 12.8, "As": 20.4}}, "ground_state": {"method": "r²SCAN", "program": "our DFT code", "energy_above_hull_meV_per_atom": 14, "magnetic_order": "none"}, "notes_on_the_results": {"notes": ["The remaining notes are on the crystal's structure and ground state.", "The crystal lies 14 meV per atom above another structure of this formula, one from OQMD in space group P6_3mc."]}, "run_times": {"this_property": ["Our DFT code, r²SCAN single point with Bader charges (8 atoms, 1,125 k-points): 33 s on 4 vCPUs (AMD EPYC)."]}}